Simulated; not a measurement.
{"formula": "C12H10Br2O6", "space_group": "P2_1/c", "property": "Bader charges", "method": {"name": "r²SCAN+rVV10, with Bader's analysis of the density", "program": "our DFT code", "known_error": "In our tests on over 100 crystals, our DFT code's and VASP's mean charges of an element differed by 0.01 e in the median, and by about 0.3 e at most, in perchlorates, where our DFT code's match a calculation with all the electrons."}, "notes": ["Sites are numbered by element in the order of the structure's list, and are given only where an element's atoms differ by 0.05 e or more.", "A Bader charge is not an oxidation state: in a salt it's usually smaller, and in an alloy it also counts how the atoms share the space.", "Our own script averages the atoms' charges, and gives any maximum of the density on a bond between two like atoms of a non-metal or metalloid to those atoms."], "caution": "The crystal's structure or ground state is in some doubt; see the notes after the results.", "values": {"mean_charges_e": {"C": 0.53, "H": 0.04, "O": -1.16, "Br": 0.05}, "charges_of_unlike_sites_e": {"C1": 0.4, "C2": 0.0, "C3": 1.74, "C4": 0.03, "C5": 1.1, "C6": -0.08, "H1": 0.05, "H2": 0.07, "H3": 0.02, "H4": 0.03, "H5": 0.05, "O1": -1.14, "O2": -1.2, "O3": -1.13}, "mean_basin_volumes_Å3": {"C": 8.1, "H": 6.9, "O": 16.4, "Br": 33.3}}, "structure": {"cell": {"a": 10.054, "b": 4.926, "c": 15.25, "beta": 116.3}, "sites": [["C", "4e", 0.0332, 0.207, 0.1491], ["C", "4e", 0.141, 0.0813, 0.6493], ["C", "4e", 0.2292, 0.6727, 0.4161], ["C", "4e", 0.3696, 0.6655, 0.9638], ["C", "4e", 0.4059, 0.5035, 0.8959], ["C", "4e", 0.4596, 0.6705, 0.06], ["H", "4e", 0.0347, 0.0226, 0.1098], ["H", "4e", 0.0511, 0.1523, 0.2229], ["H", "4e", 0.1222, 0.0315, 0.5749], ["H", "4e", 0.1319, 0.603, 0.1859], ["H", "4e", 0.2537, 0.1571, 0.6897], ["O", "4e", 0.1144, 0.6715, 0.9012], ["O", "4e", 0.2254, 0.064, 0.8942], ["O", "4e", 0.3314, 0.5246, 0.808], ["Br", "4e", 0.4191, 0.6193, 0.6473]], "relaxed_in": "r²SCAN+rVV10", "starting_structure": "a measured one from the Crystallography Open Database"}, "ground_state": {"method": "r²SCAN+rVV10", "program": "our DFT code", "energy_above_hull_meV_per_atom": 297, "magnetic_order": "none"}, "notes_on_the_results": {"notes": ["The basins leave out 2% of the cell, where the density is under 0.001 electrons per bohr³.", "The remaining notes are on the crystal's structure and ground state.", "In our tests on crystals of molecules, so narrow a gap in r²SCAN+rVV10 was typically 25 to 40% narrower than HSE06's, which may itself be too narrow."]}, "run_times": {"this_property": ["Our DFT code, r²SCAN+rVV10 single point with Bader charges (60 atoms, 60 k-points): 53 s on 16 vCPUs (Intel Xeon)."]}}